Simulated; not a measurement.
{"subject": "Diffusion of one Hf adatom at an A step (with a square microfacet) of Co(0001)", "series": ["Adatoms at an A step (with a square microfacet) of Co(0001), in which the adatom changes", "Hf adatoms at an A step (with a square microfacet) of metals' close-packed faces, in which the substrate's metal changes"], "substrate": "The cell has Co₁₀₈ and one adatom, in 7.55 × 17.90 Å at 90°, and is 24.5 Å high. It was cut from the hcp crystal (a = 2.516 Å in RPBE, and r²SCAN+rVV10's c/a of 1.626), with close-packed rows along x, and its lowest 54 atoms are held. The slab is the vicinal (1 0 -1 8) face, whose straight steps have no kinks and lie only four or five rows apart. In RPBE the slab's moments of over 0.3 μB are all parallel. The clean slab was relaxed in each semilocal method, also from one random shake, which found nothing lower by over 0.02 eV. No other reconstruction was tried, whatever the real face does.", "method": {"RPBE": "Plane-wave PAW in the DFT code, with a cutoff of 420 eV (the middle of a smooth one), 4 × 2 k-points shifted off Γ, Gaussian smearing of 0.15 eV extrapolated to zero, and a dipole correction. Spin is collinear, with a free moment. Each site and saddle is converged to 0.03 eV/Å on DFT's own forces, and each saddle's DFT curvature along its path is negative or nearly zero, unless a doubt says otherwise. Forces had an SCF tolerance of 1e-6 eV an atom, which is looser than the default. Each energy had the default, and the program's search for lower electronic states. In a magnetic slab that search keeps the order of the slab's moments.", "r²SCAN+rVV10": "Converged in the same way at its own lattice constant (-2.1%), with a cutoff of 510 eV. RPBE's points didn't give its barriers, so it had a search of its own, from those paths.", "search": "The learned potential PET-OMat-S v1.0.0, corrected to this case's 35 RPBE points, proposed the structures. From 17 unlike places it found 7 sites and traced 4 paths between sites, and 4 exchanges with one surface atom, of which DFT followed the lowest if it came within about 0.6 eV of the hops. Every energy here is DFT's, but which sites a saddle joins, and the stability of each point in other directions, rest on that corrected potential.", "left_out": "The energies have no zero-point or thermal part, and no spin–orbit coupling. The cell is neutral, and the surface has no defects but those named."}, "known_errors": ["Against 5 measured barriers along steps, r²SCAN+rVV10's median error is 35% (0.27 eV), and against 10 measured Ehrlich–Schwoebel barriers it is 0.15 eV (120% of their mean size), with 0.68 eV the worst. PBEsol's are 39% and 136%, and RPBE's 30% and 98%. Always guessing the median measured value would err by 18% and 0.05 eV (44%), so both miss our marks. It was noticed afterwards that one measured descent probably counts from a trap at the step's brink. Counted so, r²SCAN+rVV10's median error falls to 0.10 eV (85%), which still misses. Real steps have kinks, at which descent can be easier. On flat faces, mostly of metals, r²SCAN+rVV10's barriers have a median error of 26% against 87 measurements, which misses our mark of 20%.", "Against 26 measured adsorption energies of metal atoms, nearly all on metals, r²SCAN+rVV10's median error is 26% (0.53 eV; always guessing the measured median gives 15%), and it binds too strongly in 21. That misses our mark of 10%.", "A harder search from other starts, begun on another potential, was made for 7 random cases of this sort (1 slower one had not ended, and may do worse). It changed none of 27 barriers by over 0.03 eV, and 1 more had a value in only one of the searches. Rearranged structures are only met by chance, and it met one over 0.1 eV below the usual search's lowest in none of those cases.", "In 4 random cases at steps, one more layer with a finer k-mesh and more vacuum changed barriers by a mean of 0.02 eV (4% of their mean size) and at most 0.05 eV, and adsorption energies by a mean of 0.01 eV (1% or less of their mean size) and at most 0.01 eV. It changed one case's Ehrlich–Schwoebel barriers by more, from +0.09 to -0.06 eV by a hop, and from -0.07 to -0.16 by exchange. Wider terraces weren't tried. "], "meanings": "An adsorption energy is from the clean slab and the free atom, and is negative where the atom binds. The terrace's hop runs along the step, between the first and second rows behind the edge's own. A barrier for descending counts from the lowest site at the brink, or from the terrace's if the brink has none. An Ehrlich–Schwoebel barrier is the descent's saddle less that of the terrace's hop. In an exchange the adatom takes the place of an atom of the edge, and pushes it out to the step's foot. Exchange on the terrace and along the foot isn't covered, though on some (100) faces it is the terrace's easier move.", "energies_eV": {"barrier for hopping on the terrace": {"RPBE": 0.167, "r²SCAN+rVV10": 0.139}, "barrier for hopping along the step's foot": {"RPBE": 0.217, "r²SCAN+rVV10": 0.107}, "barrier for descending by a hop": {"RPBE": 0.779, "r²SCAN+rVV10": 0.971}, "Ehrlich–Schwoebel barrier, by a hop": {"RPBE": 0.999, "r²SCAN+rVV10": 1.333}, "barrier for descending by exchange": {"RPBE": 0.277, "r²SCAN+rVV10": 0.225}, "Ehrlich–Schwoebel barrier, by exchange": {"RPBE": 0.497, "r²SCAN+rVV10": 0.587}, "energy at the step's foot, from the terrace": {"RPBE": -0.696, "r²SCAN+rVV10": -0.676}, "adsorption energy at the step's foot": {"RPBE": -6.33, "r²SCAN+rVV10": -7.002}}, "rates_per_second": {"about": "At 25, 100, 250 and 400 °C, for crossing one copy of that saddle from the site that its barrier counts from, by transition-state theory with no tunnelling or recrossing. Every method takes RPBE's prefactors, which treat the adatom alone, on a held slab, as a quantum harmonic oscillator. The prefactors haven't been checked against measurements, and an error of 0.1 eV in a barrier changes a rate 49-fold at 25 °C and 5.6-fold at 400 °C.", "hopping on the terrace": {"prefactor": "1.5e12, 1.5e12, 1.5e12, 1.5e12 (from vibrations of 1.6, 1.7 and 4.7 THz at the site, and 1.9 and 4.6 THz across the saddle)", "note": "The barrier is under 3 kT from 400 °C in RPBE and r²SCAN+rVV10. The motion is then no longer by separate hops, and the rate is only a scale.", "RPBE": "2.3e9, 8.3e9, 3.7e10, 8.4e10", "r²SCAN+rVV10": "6.7e9, 2.0e10, 6.9e10, 1.4e11"}, "hopping along the step's foot": {"prefactor": "1.4e12, 1.4e12, 1.4e12, 1.4e12 (from vibrations of 1.4, 2.1 and 3.9 THz at the site, and 2.0 and 4.1 THz across the saddle)", "note": "The barrier is under 3 kT from 250 °C in r²SCAN+rVV10. The motion is then no longer by separate hops, and the rate is only a scale.", "RPBE": "2.9e8, 1.6e9, 1.1e10, 3.2e10", "r²SCAN+rVV10": "2.1e10, 4.9e10, 1.3e11, 2.2e11"}, "descending by a hop": {"prefactor": "1.2e12, 1.2e12, 1.2e12, 1.2e12 (from vibrations of 1.1, 1.9 and 4.5 THz at the site, and 1.9 and 4.3 THz across the saddle)", "RPBE": "7.9e-2, 3.5e1, 3.6e4, 1.7e6", "r²SCAN+rVV10": "4.5e-5, 8.9e-2, 5.1e2, 6.2e4"}, "descending by exchange": {"prefactor": "1.5e12, 1.5e12, 1.5e12, 1.5e12 (assumed to be that for hopping on the terrace, so these rates may be tenfold off or more)", "RPBE": "3.1e7, 2.7e8, 3.2e9, 1.3e10", "r²SCAN+rVV10": "2.4e8, 1.4e9, 1.0e10, 3.1e10"}}, "sites_and_saddles_in_RPBE": {"terrace site": {"nearest_neighbours_A": "1 Co at 2.37, 2 Co at 2.38", "distance_beyond_the_edge's_row_A": -2.89, "height_over_the_edge's_row_A": 1.89, "most_displaced_atom_of_the_slab": "Co, by 0.08 Å", "adatom's_Bader_charge_e": 0.97, "adatom's_Hirshfeld_moment_muB_along_the_top_layer's": -0.58, "change_in_the_work_function_eV": -0.65, "atoms_around_the_adatom_A": "Hf 0.00 0.00 0.00; Co 0.00 -1.03 -2.13; Co -1.30 1.18 -1.61; Co 1.30 1.18 -1.61; Co 2.50 -0.96 -2.06; Co -2.50 -0.96 -2.06; Co 0.00 3.19 -1.17; Co 0.00 0.90 -3.71"}, "saddle on the terrace": {"energy_over_the_terrace_site_eV": 0.167, "nearest_neighbours_A": "1 Co at 2.32, 1 Co at 2.34, 1 Co at 2.57", "distance_beyond_the_edge's_row_A": -3.35, "height_over_the_edge's_row_A": 1.91, "most_displaced_atom_of_the_slab": "Co, by 0.10 Å", "adatom's_Bader_charge_e": 0.96, "adatom's_Hirshfeld_moment_muB_along_the_top_layer's": -0.6, "change_in_the_work_function_eV": -0.63, "adatom's_rough_share_of_the_motion_along_the_path": 0.91, "atoms_around_the_adatom_A": "Hf 0.00 0.00 0.00; Co 0.37 1.69 -1.55; Co -0.96 -0.56 -2.06; Co 1.59 -0.53 -1.95; Co -2.15 1.56 -1.48; Co 2.86 1.57 -1.51; Co 0.34 -2.64 -2.46; Co -0.92 3.69 -1.10; Co -0.92 1.35 -3.63; Co -3.44 -0.52 -2.00; Co 0.35 -0.78 -4.10; Co 1.60 1.34 -3.64; Co 1.61 3.72 -1.10"}, "site at the brink": {"energy_over_the_terrace_site_eV": 0.387, "nearest_neighbours_A": "1 Co at 2.28, 1 Co at 2.45, 1 Co at 2.46", "distance_beyond_the_edge's_row_A": -0.94, "height_over_the_edge's_row_A": 1.87, "most_displaced_atom_of_the_slab": "Co, by 0.11 Å", "adatom's_Bader_charge_e": 0.91, "adatom's_Hirshfeld_moment_muB_along_the_top_layer's": -0.62, "change_in_the_work_function_eV": -0.62, "atoms_around_the_adatom_A": "Hf 0.00 0.00 0.00; Co -0.01 -0.85 -2.12; Co 1.30 1.37 -1.56; Co -1.31 1.37 -1.56; Co 2.48 -0.73 -2.00; Co -2.50 -0.73 -2.00; Co -0.01 1.13 -3.64; Co 1.26 -2.87 -2.52; Co -1.28 -2.87 -2.52"}, "saddle of the descent by a hop": {"energy_over_the_terrace_site_eV": 1.166, "nearest_neighbours_A": "1 Co at 2.25, 1 Co at 2.26", "distance_beyond_the_edge's_row_A": 0.72, "height_over_the_edge's_row_A": 1.64, "most_displaced_atom_of_the_slab": "Co, by 0.10 Å", "adatom's_Bader_charge_e": 0.83, "adatom's_Hirshfeld_moment_muB_along_the_top_layer's": -0.5, "change_in_the_work_function_eV": -0.62, "adatom's_rough_share_of_the_motion_along_the_path": 0.93, "atoms_around_the_adatom_A": "Hf 0.00 0.00 0.00; Co -1.32 -0.40 -1.79; Co 1.33 -0.40 -1.79; Co 0.00 -2.43 -2.12; Co -1.26 1.59 -3.23; Co 1.26 1.59 -3.23; Co 0.00 -0.55 -3.83; Co -2.52 -2.43 -2.20; Co 2.53 -2.43 -2.20; Co -3.77 -0.27 -1.76"}, "saddle of the descent by exchange": {"energy_over_the_terrace_site_eV": 0.664, "nearest_neighbours_A": "1 Co at 2.35, 1 Co at 2.43, 1 Co at 2.47", "distance_beyond_the_edge's_row_A": -0.69, "height_over_the_edge's_row_A": 1.42, "most_displaced_atom_of_the_slab": "Co, by 1.16 Å, with its neighbours 1 Co at 2.22, 1 Hf at 2.35 Å", "adatom's_Bader_charge_e": 1.01, "adatom's_Hirshfeld_moment_muB_along_the_top_layer's": -0.57, "change_in_the_work_function_eV": -0.51, "adatom's_rough_share_of_the_motion_along_the_path": 0.19, "atoms_around_the_adatom_A": "Hf 0.00 0.00 0.00; Co -0.47 2.06 -1.03; Co 1.25 -1.24 -1.68; Co -1.34 -1.22 -1.67; Co 2.41 0.95 -1.15; Co -2.56 0.89 -1.15; Co 1.16 0.78 -3.14; Co -1.28 0.79 -3.18; Co -0.05 -3.25 -2.13; Co -0.05 -1.35 -3.75"}, "site at the step's foot": {"energy_over_the_terrace_site_eV": -0.696, "nearest_neighbours_A": "1 Co at 2.47, 1 Co at 2.48, 1 Co at 2.50, 1 Co at 2.64, 1 Co at 2.67", "distance_beyond_the_edge's_row_A": 2.32, "height_over_the_edge's_row_A": 0.04, "most_displaced_atom_of_the_slab": "Co, by 0.07 Å", "adatom's_Bader_charge_e": 1.11, "adatom's_Hirshfeld_moment_muB_along_the_top_layer's": -0.62, "change_in_the_work_function_eV": -0.36, "atoms_around_the_adatom_A": "Hf 0.00 0.00 0.00; Co 1.26 -0.36 -2.10; Co -0.05 1.84 -1.66; Co -1.34 -0.36 -2.09; Co 1.21 -2.28 -0.54; Co -1.30 -2.27 -0.54; Co 2.45 1.76 -1.63; Co -2.54 1.76 -1.63; Co -0.05 -2.46 -2.60; Co -0.05 0.80 -3.89"}, "saddle along the step's foot": {"energy_over_the_terrace_site_eV": -0.479, "nearest_neighbours_A": "1 Co at 2.34, 1 Co at 2.52, 2 Co at 2.61", "distance_beyond_the_edge's_row_A": 2.5, "height_over_the_edge's_row_A": 0.01, "most_displaced_atom_of_the_slab": "Co, by 0.20 Å", "adatom's_Bader_charge_e": 1.11, "adatom's_Hirshfeld_moment_muB_along_the_top_layer's": -0.64, "change_in_the_work_function_eV": -0.35, "adatom's_rough_share_of_the_motion_along_the_path": 0.9, "atoms_around_the_adatom_A": "Hf 0.00 0.00 0.00; Co 0.00 -0.55 -2.28; Co 0.00 -2.45 -0.59; Co -1.26 1.60 -1.63; Co 1.27 1.60 -1.63; Co -2.50 -0.50 -2.01; Co 2.50 -0.50 -2.01; Co -2.48 -2.39 -0.54; Co 2.48 -2.39 -0.54; Co 0.00 3.68 -1.19; Co -1.27 -2.65 -2.64; Co 1.27 -2.65 -2.64; Co -1.27 0.64 -3.94; Co 1.27 0.64 -3.94"}}, "clean_surface": {"work_function_eV": {"RPBE": 4.43, "r²SCAN+rVV10": 4.72}, "largest_Hirshfeld_moment_of_an_atom_muB": {"RPBE": 1.9, "r²SCAN+rVV10": 2.0}}, "free_atom": {"moment_muB": {"RPBE": 2.0, "r²SCAN+rVV10": 2.0}}, "run_times": ["r²SCAN+rVV10 relaxation of a bulk metal in the DFT code (2 atoms): 14 s on 8 vCPUs (AMD EPYC).", "r²SCAN+rVV10 relaxation of a clean slab (108 atoms): 966 s on 16 vCPUs (AMD EPYC).", "RPBE relaxation of a bulk metal in the DFT code (2 atoms): 13 s on 8 vCPUs (AMD EPYC).", "RPBE relaxation of a clean slab, 2 runs (108 atoms): 85 to 356 s each on 16 vCPUs (AMD EPYC).", "search for sites and paths on the learned potential PET-OMat-S v1.0.0 (109 atoms): 235 s on 8 vCPUs (AMD EPYC).", "RPBE single points that steer the search in the DFT code, 6 runs (109 atoms): 284 to 1,602 s each on 16 vCPUs (AMD EPYC, Intel Xeon).", "search for sites and paths on the learned potential PET-OMat-S v1.0.0, corrected to the DFT points so far, 7 runs (109 atoms): 196 to 1,108 s each on 8 vCPUs (AMD EPYC, Intel Xeon).", "RPBE points that settle a minimum, and its search for lower states, in the DFT code, 5 runs (109 atoms): 769 to 1,185 s each on 16 vCPUs (AMD EPYC, Intel Xeon).", "RPBE points that settle a saddle, and its search for lower states, in the DFT code, 4 runs (109 atoms): 685 to 1,446 s each on 16 vCPUs (AMD EPYC, Intel Xeon).", "RPBE single point of a clean slab, with the search for lower states, in the DFT code (108 atoms): 339 s on 16 vCPUs (AMD EPYC).", "RPBE states of a free atom in the DFT code (1 atoms): 27 s on 8 vCPUs (AMD EPYC).", "RPBE single points for the adatom's vibrations in the DFT code, 6 runs (109 atoms): 813 to 1,624 s each on 16 vCPUs (AMD EPYC 9755, Intel Xeon).", "r²SCAN+rVV10 single point of a clean slab, with the search for lower states, in the DFT code (108 atoms): 1,022 s on 16 vCPUs (AMD EPYC).", "r²SCAN+rVV10 states of a free atom in the DFT code (1 atoms): 101 s on 8 vCPUs (AMD EPYC).", "r²SCAN+rVV10 points that settle a minimum, and its search for lower states, in the DFT code, 3 runs (109 atoms): 741 to 1,041 s each on 32 vCPUs (AMD EPYC).", "r²SCAN+rVV10 points that settle a saddle, and its search for lower states, in the DFT code, 4 runs (109 atoms): 1,603 to 9,769 s each on 32 vCPUs (AMD EPYC, Intel Xeon).", "r²SCAN+rVV10 points that settle a minimum, and its search for lower states, in the DFT code (109 atoms): 2,158 s on 16 vCPUs (AMD EPYC)."]}